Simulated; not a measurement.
{"formula": "Sc3GaO6", "space_group": "R-3", "property": "lattice thermal conductivity", "of": {"temperature_K": 600}, "method": {"name": "the phonons' Boltzmann equation with three-phonon, four-phonon and isotope scattering, and wave-like tunnelling between branches, on forces from r²SCAN", "program": "The DFT code, phono3py 4.13 and FourPhonon 1.3, with our own scripts for the force constants", "known_error": "In our test of r²SCAN near 300 K on 44 crystals that are bonded in three dimensions, it lay typically 13% above single crystals' measured values and 50% above polycrystals', and one in ten was off by a factor of 2."}, "notes": ["The crystal is taken as perfectly ordered, and any mixing of its elements on one kind of site, as in a solid solution, would usually lower the conductivity, and greatly if their masses differ widely.", "The conductivity is a mean over directions, for the perfect lattice as it is at 0 K, whether or not that survives to this temperature.", "The force constants were fitted to the forces in 70 randomly displaced supercells, with Born charges found by perturbation theory with r²SCAN.", "The strongest bonds set the cubic forces' share, which says little of a loosely held atom.", "The carriers' medians are weighted by the heat that each mode carries, and that of the free path needn't be the product of the other two. These medians follow whichever modes still carry the heat, so more scattering can raise them.", "Branches are counted from the lowest at each wavevector.", "The phonons' mesh has 375 wavevectors, and a listed mode's share of the heat is that of all its equivalent wavevectors together. The modes nearest Γ also stand for the longer waves that the mesh misses, so their shares, and those of the lowest frequencies, depend on the mesh.", "Tunnelling between branches is in the conductivity, and is left out of the shares of the heat and of the medians.", "The grains' walls are taken to scatter every phonon. The values by axis within one grain have the bulk crystal's tunnelling.", "An element's sites are numbered in the order in which the structure lists them.", "Wavevectors q are in the reciprocal axes of the conventional cell.", "The remaining notes are on the crystal's structure and ground state.", "The gap in r²SCAN is typically 20 to 30% too narrow, by our tests."], "caution": "The crystal's structure or ground state is in some doubt; see the notes after the results.", "values": {"conductivity_W_per_m_K": 6.3, "conductivity_by_axis_W_per_m_K": {"a": 6.5, "b": 6.5, "c": 5.9}, "isotopically_pure_conductivity_W_per_m_K": 6.3, "conductivity_in_100_nm_grains_W_per_m_K": 4.8, "conductivity_by_axis_within_one_100_nm_grain_W_per_m_K": {"a": 5.0, "b": 5.0, "c": 4.4}, "frequency_below_which_heat_is_carried_in_100_nm_grains_cm-1": {"50%": 101, "90%": 270}, "percent_of_heat_by_the_lowest_three_branches_in_100_nm_grains": 71, "lattice_thermal_diffusivity_mm2_per_s": 1.9, "isochoric_heat_capacity_MJ_per_m3_K": 3.37, "heat_carriers": {"median_free_path_nm": 26, "median_speed_km_per_s": 4.2, "median_lifetime_ps": 5.7, "percent_of_heat_capacity_that_carries_half_the_heat": 0.55}, "frequency_below_which_heat_is_carried_cm-1": {"50%": 88, "90%": 234}, "percent_of_heat_by_frequency_cm-1": {"0 to 50": 21, "50 to 100": 40, "100 to 150": 20, "150 to 200": 6, "200 to 250": 4, "250 to 300": 3, "300 to 350": 1, "over 350": 4}, "percent_of_heat_by_branch": {"1": 25, "2": 32, "3": 22, "4": 3, "5": 2, "6": 1, "7 to 60": 15}, "modes_that_carry_the_most_heat": [{"branch": 2, "at": "q = (1/5, 0, 0)", "equivalent_wavevectors": 6, "frequency_cm-1": 43, "speed_km_per_s": 4.9, "lifetime_ps": 25, "percent_of_heat": 6.8}, {"branch": 3, "at": "q = (1/5, 0, 0)", "equivalent_wavevectors": 6, "frequency_cm-1": 74, "speed_km_per_s": 8.3, "lifetime_ps": 8.2, "percent_of_heat": 6.2}, {"branch": 3, "at": "q = (0, 1/5, 1/5)", "equivalent_wavevectors": 6, "frequency_cm-1": 92, "speed_km_per_s": 8.2, "lifetime_ps": 6.7, "percent_of_heat": 4.0}, {"branch": 1, "at": "q = (1/5, 0, 0)", "equivalent_wavevectors": 6, "frequency_cm-1": 37, "speed_km_per_s": 4.2, "lifetime_ps": 17, "percent_of_heat": 3.2}, {"branch": 2, "at": "q = (1/5, 0, 1/5)", "equivalent_wavevectors": 6, "frequency_cm-1": 52, "speed_km_per_s": 4.8, "lifetime_ps": 15, "percent_of_heat": 3.1}, {"branch": 3, "at": "q = (1/5, 0, 1/5)", "equivalent_wavevectors": 6, "frequency_cm-1": 89, "speed_km_per_s": 7.9, "lifetime_ps": 5.0, "percent_of_heat": 2.8}, {"branch": 1, "at": "q = (1/5, 0, 1/5)", "equivalent_wavevectors": 6, "frequency_cm-1": 46, "speed_km_per_s": 4.2, "lifetime_ps": 17, "percent_of_heat": 2.6}, {"branch": 1, "at": "q = (0, 0, 1/5)", "equivalent_wavevectors": 2, "frequency_cm-1": 28, "speed_km_per_s": 4.3, "lifetime_ps": 50, "percent_of_heat": 2.5}], "heat_capacity_weighted_anharmonic_linewidth_percent_of_frequency": 3.6, "cubic_forces_at_classical_thermal_displacements_percent_of_harmonic": 19, "four_phonon_percent_of_heat_carrying_phonons_scattering": 5, "tunnelling_percent_of_conductivity": 18}, "structure": {"cell": {"a": 8.773, "c": 10.228}, "sites": [["Sc", "18f", 0.0421, 0.2673, 0.2057], ["Ga", "3a", 0, 0, 0], ["Ga", "3b", 0, 0, 0.5], ["O", "18f", 0.0253, 0.2077, 0.4006], ["O", "18f", 0.0272, 0.1867, 0.8791]], "relaxed_in": "r²SCAN", "starting_structure": "a calculated one from the Alexandria database"}, "ground_state": {"method": "r²SCAN", "program": "dft", "energy_above_hull_meV_per_atom": 11, "magnetic_order": "none"}, "notes_on_the_results": {"notes": ["The conductivity would be 4% higher without four-phonon scattering, and unchanged in the relaxation-time approximation.", "Our own correction for the longest sound waves, which phono3py's mesh samples poorly, gives 13% of the conductivity.", "Tunnelling isn't calculated again for the mean values without four-phonon scattering, with one isotope of each element and in grains, but is held at 1.1 W/(m K).", "By the fitted force constants, the lowest optical mode at Γ is 148 cm⁻¹, with 44% of its kinetic energy on Sc, 35% on Ga (28% on Ga1) and 21% on O (11% on O2 and 10% on O1); and the lowest mode of the waves that double the cell, at q = (1/2, 0, 1/2), is 105 cm⁻¹, with 43% of its kinetic energy on Sc, 32% on Ga (32% on Ga2) and 25% on O (20% on O1).", "A separate calculation of its harmonic spectrum, by frozen waves, found no imaginary mode at its own wavevectors.", "The remaining notes are on the crystal's structure and ground state.", "Learned potentials relaxed some other structures of this formula and put them higher, and DFT didn't calculate them, so one may still be lower."]}, "run_times": {"this_property": ["Drawing of randomly displaced supercells: 2 s on 4 vCPUs (AMD EPYC).", "r²SCAN single point, 68 runs: from 7 s (60 atoms, 2×2×2 k-mesh) to 24 s (100 atoms, 4 k-points) on 16 vCPUs (AMD EPYC), summing to 15 min.", "r²SCAN single point, 6 runs (60 atoms, 4 k-points): 16 to 18 s each on 4 vCPUs (AMD EPYC), summing to 1.7 min.", "r²SCAN DFPT permittivity and Born charges with their ground state (20 atoms, 54 k-points, further k-points of its own for the field's response): 3 s on one H100 GPU.", "phono3py and FourPhonon, phonon Boltzmann transport with three-phonon scattering and randomly sampled four-phonon processes, after a fit of force constants to given forces (20 atoms, 375 three-phonon q-points): 4.5 min on 16 vCPUs (AMD EPYC).", "Together these used 5.2 vCPU-hours and 3 s of an H100."]}}